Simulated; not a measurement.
{"formula": "Sc3Hf2N4", "space_group": "C2/m", "property": "orbital make-up of the electronic states", "method": {"name": "r²SCAN, with Löwdin's projections of the states", "program": "our DFT code", "known_error": "In our tests on 61 crystals, our DFT code and VASP agreed within 0.05 eV on a centre and 1 point on a share nine times in ten, but another choice of orbitals often changes a share by 10 to 60% of itself, and typically moves a centre by 0.1 eV, or by 0.3 for an early metal's d and 0.7 for a metal's p."}, "notes": ["Our DFT code projects the states on free atoms' orbitals, made orthogonal by Löwdin's method, and our own script averages over energy, so counts and shares are approximate.", "A shell's centre is the mean energy of the middle 80% of its filled states, over all its element's atoms, and its marks are the means around their 10% and 90% points. Its count includes its share of the bonds, so a formally empty shell has one too.", "What a shell has below the lowest energy that is counted, as in the 2s bands of N, O and F, is left out, so its count can be short.", "Energies are from the Fermi level, and states are counted down to −12 eV. A shell may have gaps between its marks, so its centre is a mean and needn't be a level. Weight in a distant band can pull a mark far out, and the centre too.", "Densities of states are of both spins, and are converged to about 5%, except beside narrow peaks and in dips. Those at the Fermi level are averaged over about 0.1 eV, so beside a steep edge they take in its tail.", "The rest of the states lies in shells that aren't named, such as most elements' outer s, or in no orbital, as between the atoms. Most metals' empty p shells aren't projected on, so their neighbours' counts and shares take in part of that weight.", "The d shell of Sc is wide enough to take in part of the neighbours' states, so its weight in the filled states and at the Fermi level can be too high.", "These states are calculated without spin–orbit coupling, which would split Hf 5d."], "values": {"filled_shells": {"Sc 3d": {"electrons_per_atom": 1.6, "centre_eV": -3.25, "lower_mark_eV": -5.8, "upper_mark_eV": -0.4}, "Hf 5d": {"electrons_per_atom": 2.5, "centre_eV": -3.31, "lower_mark_eV": -6.1, "upper_mark_eV": -0.4}, "N 2p": {"electrons_per_atom": 4.2, "centre_eV": -4.58, "lower_mark_eV": -6.1, "upper_mark_eV": -3.3}}, "states_at_the_fermi_level_per_eV_per_atom": 0.31, "mean_states_per_eV_per_atom_in_ranges_from_the_fermi_level": {"−1.5 to 0 eV": 0.25, "−0.3 to 0 eV": 0.33, "0 to 0.3 eV": 0.26, "0 to 1.5 eV": 0.35}, "shares_at_the_fermi_level_percent": {"Hf 5d": 48, "Sc 3d": 38, "N 2p": 9, "the rest": 5}, "states_at_the_fermi_level_per_eV_per_atom_of_its_element": {"Sc 3d": 0.35, "Hf 5d": 0.66, "N 2p": 0.066}}, "structure": {"cell": {"a": 10.629, "b": 3.216, "c": 7.821, "beta": 120.38}, "sites": [["Sc", "2a", 0, 0, 0], ["Sc", "4i", 0.2045, 0, 0.8069], ["Hf", "4i", 0.3953, 0, 0.6099], ["N", "4i", 0.1993, 0, 0.3011], ["N", "4i", 0.4023, 0, 0.1045]], "relaxed_in": "r²SCAN", "starting_structure": "a calculated one from the Alexandria database"}, "ground_state": {"method": "r²SCAN", "program": "our DFT code", "energy_above_hull_meV_per_atom": 76, "magnetic_order": "none"}, "notes_on_the_results": {"notes": ["Within 1.5 eV of the Fermi level the density of states, per eV and atom and averaged over about 0.1 eV, is highest (0.44) at +1.00 eV. Within 1.5 eV of the Fermi level it is lowest (0.14) at −1.15 eV."]}, "run_times": {"this_property": ["Our DFT code, r²SCAN single point with density of states (9 atoms, 12×12×12 k-mesh, 22×22×22 k-mesh for the density of states): 1.7 min on 16 vCPUs (AMD EPYC)."]}}